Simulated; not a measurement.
{"formula": "YAlIrO6", "space_group": "P-31c", "property": "lattice thermal conductivity", "of": {"temperature_K": 600}, "method": {"name": "the phonons' Boltzmann equation with three-phonon, four-phonon and isotope scattering but none by spins, and wave-like tunnelling between branches, on forces from r²SCAN", "program": "The DFT code, phono3py 4.13 and FourPhonon 1.3, with our own scripts for the force constants", "known_error": "In our test of r²SCAN near 300 K on 44 crystals that are bonded in three dimensions, it lay typically 13% above single crystals' measured values and 50% above polycrystals', and one in ten was off by a factor of 2. None of those was a metal or a magnet, or held hydrogen."}, "notes": ["The crystal is taken as perfectly ordered, and any mixing of its elements on one kind of site, as in a solid solution, would usually lower the conductivity, and greatly if their masses differ widely.", "The conductivity is a mean over directions, for the perfect lattice as it is at 0 K, whether or not that survives to this temperature.", "The force constants were fitted to the forces in 40 randomly displaced supercells, with Born charges found by perturbation theory with PBEsol+U, on the crystal as relaxed in that, with a U of 2.5 eV on Ir.", "The strongest bonds set the cubic forces' share, which says little of a loosely held atom.", "The carriers' medians are weighted by the heat that each mode carries, and that of the free path needn't be the product of the other two. These medians follow whichever modes still carry the heat, so more scattering can raise them.", "Branches are counted from the lowest at each wavevector.", "The phonons' mesh has 405 wavevectors, and a listed mode's share of the heat is that of all its equivalent wavevectors together. The modes nearest Γ also stand for the longer waves that the mesh misses, so their shares, and those of the lowest frequencies, depend on the mesh.", "Tunnelling between branches is in the conductivity, and is left out of the shares of the heat and of the medians.", "The heat capacity and the diffusivity too are the vibrations' alone.", "Wavevectors q are in the reciprocal axes of the conventional cell.", "The values leave out spin–orbit coupling.", "The remaining notes are on the crystal's structure and ground state.", "The magnetic orders were compared without spin–orbit coupling, which is strong on Ir, and can change which is lowest.", "r²SCAN can choose the wrong magnetic order, or give one to a crystal that really has none."], "caution": "The crystal's structure or ground state is in some doubt; see the notes after the results.", "values": {"conductivity_W_per_m_K": 4.2, "conductivity_by_axis_W_per_m_K": {"a": 4.6, "b": 4.6, "c": 3.5}, "isotopically_pure_conductivity_W_per_m_K": 4.2, "conductivity_in_100_nm_grains_W_per_m_K": 3.3, "conductivity_by_axis_within_one_100_nm_grain_W_per_m_K": {"a": 3.6, "b": 3.6, "c": 2.7}, "frequency_below_which_heat_is_carried_in_100_nm_grains_cm-1": {"50%": 85, "90%": 209}, "percent_of_heat_by_the_lowest_three_branches_in_100_nm_grains": 56, "lattice_thermal_diffusivity_mm2_per_s": 1.3, "isochoric_heat_capacity_MJ_per_m3_K": 3.22, "heat_carriers": {"median_free_path_nm": 17, "median_speed_km_per_s": 3.1, "median_lifetime_ps": 5.1, "percent_of_heat_capacity_that_carries_half_the_heat": 0.92}, "frequency_below_which_heat_is_carried_cm-1": {"50%": 71, "90%": 172}, "percent_of_heat_by_frequency_cm-1": {"0 to 50": 25, "50 to 100": 46, "100 to 150": 17, "150 to 200": 3, "200 to 250": 2, "250 to 300": 1, "over 300": 4}, "percent_of_heat_by_branch": {"1": 19, "2": 20, "3": 25, "4": 9, "5": 10, "6": 4, "7 to 54": 14}, "modes_that_carry_the_most_heat": [{"branch": 3, "at": "q = (1/9, 0, 0)", "equivalent_wavevectors": 6, "frequency_cm-1": 58, "speed_km_per_s": 6.6, "lifetime_ps": 13, "percent_of_heat": 8.0}, {"branch": 1, "at": "q = (1/9, 0, 1/5)", "equivalent_wavevectors": 12, "frequency_cm-1": 34, "speed_km_per_s": 3.1, "lifetime_ps": 27, "percent_of_heat": 6.1}, {"branch": 3, "at": "q = (0, 0, 1/5)", "equivalent_wavevectors": 2, "frequency_cm-1": 38, "speed_km_per_s": 5.3, "lifetime_ps": 41, "percent_of_heat": 4.7}, {"branch": 3, "at": "q = (1/9, 0, 1/5)", "equivalent_wavevectors": 12, "frequency_cm-1": 70, "speed_km_per_s": 6.0, "lifetime_ps": 5.5, "percent_of_heat": 4.6}, {"branch": 2, "at": "q = (1/9, 0, 1/5)", "equivalent_wavevectors": 12, "frequency_cm-1": 38, "speed_km_per_s": 3.8, "lifetime_ps": 14, "percent_of_heat": 4.5}, {"branch": 2, "at": "q = (1/9, 0, 0)", "equivalent_wavevectors": 6, "frequency_cm-1": 35, "speed_km_per_s": 4.0, "lifetime_ps": 12, "percent_of_heat": 2.7}, {"branch": 1, "at": "q = (1/9, 0, 0)", "equivalent_wavevectors": 6, "frequency_cm-1": 25, "speed_km_per_s": 2.8, "lifetime_ps": 24, "percent_of_heat": 2.7}, {"branch": 5, "at": "q = (1/9, 0, 2/5)", "equivalent_wavevectors": 12, "frequency_cm-1": 90, "speed_km_per_s": 4.7, "lifetime_ps": 5.0, "percent_of_heat": 2.0}], "heat_capacity_weighted_anharmonic_linewidth_percent_of_frequency": 2.7, "cubic_forces_at_classical_thermal_displacements_percent_of_harmonic": 19, "four_phonon_percent_of_heat_carrying_phonons_scattering": 6, "tunnelling_percent_of_conductivity": 9}, "structure": {"cell": {"a": 5.009, "c": 9.732}, "sites": [["Y", "2b", 0, 0, 0], ["Al", "2c", "1/3", "2/3", 0.25], ["Ir", "2d", "2/3", "1/3", 0.25], ["O", "12i", 0.0043, 0.3643, 0.143]], "relaxed_in": "r²SCAN", "starting_structure": "a calculated one from the Alexandria database"}, "ground_state": {"method": "r²SCAN", "program": "dft", "energy_above_hull_meV_per_atom": 18, "magnetic_order": "antiferromagnetic", "kind_of_order_is_decided_in_this_method": false}, "notes_on_the_results": {"notes": ["The forces are those of the antiferromagnetic state that was calculated, at 0 K. Its spins then have less symmetry than the crystal, so the fit averages the force constants over their domains, and misses the harmonic forces by 1.3%. Heat that the spins carry is left out, and so is their scattering of phonons. That scattering would lower the lattice's part, above all where the spins are disordered. In our test at 300 K, MnF₂, MnO and MnTe, and NiO and Fe₂O₃ with a U, came out at 0.7 to 1.4 times their measured conductivities, but Cr₂O₃ at 3.4 times.", "The conductivity would be 6% higher without four-phonon scattering, and 1% higher in the relaxation-time approximation.", "Our own correction for the longest sound waves, which phono3py's mesh samples poorly, gives 13% of the conductivity.", "The grains' walls are taken to scatter every phonon. The conductivity in grains includes 0.38 W/(m K) of tunnelling, which was calculated again with the walls' scattering added to the modes' widths. The values by axis within one grain include tunnelling.", "Tunnelling isn't calculated again for the mean values without four-phonon scattering and with one isotope of each element, but is held at 0.38 W/(m K).", "By the fitted force constants, the lowest optical mode at Γ is 94 cm⁻¹, moving the atoms mostly perpendicular to c, with 65% of its kinetic energy on Ir and 28% on O; and the lowest mode of the waves that double the cell, at M, is 59 cm⁻¹, with 47% of its kinetic energy on Y, 38% on Ir and 12% on O. A mode can be low because its atoms are heavy, so these shares needn't show which atom is held most loosely.", "A separate calculation of its harmonic spectrum, by frozen waves, found no imaginary mode at its own wavevectors.", "The remaining notes are on the crystal's structure and ground state.", "The magnetic order is undecided, since the states that were compared may fill their orbitals differently.", "Without a U, the gap in r²SCAN of a compound with moments on an open d shell can be several times too narrow."]}, "run_times": {"this_property": ["Drawing of randomly displaced supercells: 3 s on 4 vCPUs (Intel Xeon).", "r²SCAN single point, 44 runs (spin-polarised): from 38 s (108 atoms, 2×2×2 k-mesh) to 2.5 min (180 atoms, 2×2×2 k-mesh) on 16 vCPUs (AMD EPYC), summing to 47 min.", "PBEsol+U single point, 6 runs (36 atoms, 24 k-points, spin-polarised): 26 to 49 s each on 4 vCPUs (AMD EPYC), summing to 4.1 min.", "PBEsol+U single point, 2 runs (36 atoms, spin-polarised): 14 s (90 k-points) and 41 s (128 k-points) on 16 vCPUs (AMD EPYC).", "PBEsol+U search for the lowest filling of the orbitals (36 atoms, 12 k-points, spin-polarised, light settings): 13 s on 4 vCPUs (AMD EPYC).", "PBEsol+U relaxation (36 atoms, 54 k-points, spin-polarised, 5 steps): 36 s on 16 vCPUs (AMD EPYC).", "PBEsol+U single point with band energies, 3 runs (36 atoms, 90 k-points, spin-polarised): from 17 s (bands at 10 k-points) to 60 s (bands at 121 k-points) on 16 vCPUs (AMD EPYC), summing to 1.9 min.", "PBEsol+U DFPT permittivity and Born charges with their ground state (36 atoms, 90 k-points, further k-points of its own for the field's response, spin-polarised): 5.3 min on 16 vCPUs (AMD EPYC).", "phono3py and FourPhonon, phonon Boltzmann transport with three-phonon scattering and randomly sampled four-phonon processes, after a fit of force constants to given forces (18 atoms, 405 three-phonon q-points): 4.7 min on 16 vCPUs (AMD EPYC).", "Together these used 16 vCPU-hours."]}}